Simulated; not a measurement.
{"formula": "Ho4Ni2InGe4", "space_group": "C2/m", "property": "orbital make-up of the electronic states", "method": {"name": "r²SCAN, with Löwdin's projections of the states", "program": "our DFT code", "known_error": "In our tests on 61 crystals, our DFT code and VASP agreed within 0.05 eV on a centre and 1 point on a share nine times in ten, but another choice of orbitals often changes a share by 10 to 60% of itself, and typically moves a centre by 0.1 eV, or by 0.3 for an early metal's d and 0.7 for a metal's p."}, "notes": ["Our DFT code projects the states on free atoms' orbitals, made orthogonal by Löwdin's method, and our own script averages over energy, so counts and shares are approximate.", "A shell's centre is the mean energy of the middle 80% of its filled states, over all its element's atoms, and its marks are the means around their 10% and 90% points. Its count includes its share of the bonds, so a formally empty shell has one too.", "Energies are from the Fermi level, and states are counted down to −12 eV, or −17 for Ho 5d, In 5s, In 5p, Ge 4s and Ge 4p. A shell may have gaps between its marks, so its centre is a mean and needn't be a level. Weight in a distant band can pull a mark far out, and the centre too.", "Densities of states are of both spins, and are converged to about 5%, except beside narrow peaks and in dips. Those at the Fermi level are averaged over about 0.1 eV, so beside a steep edge they take in its tail.", "The rest of the states lies in shells that aren't named, such as most elements' outer s, or in no orbital, as between the atoms. Most metals' empty p shells aren't projected on, so their neighbours' counts and shares take in part of that weight.", "The d shell of Ho is wide enough to take in part of the neighbours' states, so its weight in the filled states and at the Fermi level can be too high.", "These states are calculated without spin–orbit coupling, which would split In 5p.", "The remaining notes are on the crystal's structure and ground state.", "Ho is calculated as trivalent, with its 4f electrons held in the core, so their moment and levels are left out. Its PAW file is pslibrary's, regenerated with an added f projector that was set by agreement with VASP."], "structure": {"cell": {"a": 15.366, "b": 4.201, "c": 6.98, "beta": 108.72}, "sites": [["Ho", "4i", 0.3444, 0, 0.0618], ["Ho", "4i", 0.407, 0, 0.6074], ["Ni", "4i", 0.2158, 0, 0.6485], ["In", "2a", 0, 0, 0], ["Ge", "4i", 0.0646, 0, 0.6627], ["Ge", "4i", 0.2048, 0, 0.2749]], "relaxed_in": "r²SCAN", "starting_structure": "a measured one from the Crystallography Open Database"}, "values": {"filled_shells": {"Ho 5d": {"electrons_per_atom": 2.2, "centre_eV": -2.61, "lower_mark_eV": -7.7, "upper_mark_eV": -0.5}, "Ni 3d": {"electrons_per_atom": 8.9, "centre_eV": -1.99, "lower_mark_eV": -3.2, "upper_mark_eV": -0.8}, "In 5s": {"electrons_per_atom": 1.1, "centre_eV": -6.1, "lower_mark_eV": -9.3, "upper_mark_eV": -2.7}, "In 5p": {"electrons_per_atom": 2.1, "centre_eV": -3.04, "lower_mark_eV": -8.5, "upper_mark_eV": -0.8}, "Ge 4s": {"electrons_per_atom": 1.3, "centre_eV": -9.02, "lower_mark_eV": -10.7, "upper_mark_eV": -5.2}, "Ge 4p": {"electrons_per_atom": 3.1, "centre_eV": -3.01, "lower_mark_eV": -5.6, "upper_mark_eV": -0.9}}, "states_at_the_fermi_level_per_eV_per_atom": 0.29, "mean_states_per_eV_per_atom_in_ranges_from_the_fermi_level": {"−1.5 to 0 eV": 0.68, "−0.3 to 0 eV": 0.42, "0 to 0.3 eV": 0.25, "0 to 1.5 eV": 0.4}, "shares_at_the_fermi_level_percent": {"Ho 5d": 43, "Ni 3d": 24, "Ge 4p": 21, "In 5p": 5, "Ge 4s": 2, "the rest": 4}, "states_at_the_fermi_level_per_eV_per_atom_of_its_element": {"Ho 5d": 0.34, "Ni 3d": 0.39, "In 5s": 0.013, "In 5p": 0.15, "Ge 4s": 0.012, "Ge 4p": 0.16}}, "ground_state": {"method": "r²SCAN", "program": "our DFT code", "energy_above_hull_meV_per_atom": 0, "magnetic_order_without_4f_moments": "none"}, "notes_on_the_results": {"notes": ["Within 1.5 eV of the Fermi level the density of states, per eV and atom and averaged over about 0.1 eV, is highest (1.07) at −1.30 eV. Within 1.5 eV of the Fermi level it is lowest (0.24) at +0.30 eV."]}, "run_times": {"this_property": ["Our DFT code, r²SCAN single point with density of states (11 atoms, 486 k-points, 2,560-point k-mesh for the density of states): 90 s on 16 vCPUs (AMD EPYC)."]}}